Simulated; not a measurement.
{"formula": "ZnSiO3", "space_group": "C2/c", "property": "phonon spectrum", "method": {"name": "harmonic phonons by finite displacements in r²SCAN", "program": "The DFT code for the forces and phonopy 4.13 for the interpolation, with our own scripts for the force constants and sums", "known_error": "In our tests of r²SCAN on insulators without moments, the highest optical frequency at Γ, without any longitudinal shift, was typically 1.3% from the measured one (91 crystals) and the entropy at 298 K 1.2% (62), with nine in ten within about 6 and 4%, but one soft polar mode was 30% too low."}, "notes": ["The force constants are from frozen waves at 6 distinct wavevectors, on a superlattice that is at least 10 Å across.", "The LO–TO splitting is from Born charges and ε∞ found by perturbation theory with r²SCAN.", "The optical frequencies at Γ are without the shift of the longitudinal modes.", "The sums over the modes are given whether or not the crystal survives to each temperature, and leave out anharmonicity and thermal expansion.", "An instability between the calculated wavevectors could be missed, as could a weak one to a uniform strain.", "The Debye temperature is that of a Debye spectrum with the same mean frequency, and can lie far from the usual one, which rests on the sound waves.", "The dispersion's lines are in the reciprocal axes of the conventional cell, and run from Γ up to the wave that doubles the primitive cell. A point with * is interpolated, which is least sure for the lowest branches, and can make a real mode imaginary. At ζ = 0 the longitudinal modes have their shift for that direction.", "Wavevectors q are in the reciprocal axes of the conventional cell.", "The remaining notes are on the crystal's structure and ground state.", "The measured crystal that matches it was made under high pressure, and may be only metastable at normal pressure.", "The gap in r²SCAN is typically 20 to 30% too narrow, by our tests."], "structure": {"cell": {"a": 9.8, "b": 9.204, "c": 5.294, "beta": 111.72}, "sites": [["Zn", "4e", 0, 0.109, 0.25], ["Zn", "4e", 0, 0.766, 0.25], ["Si", "8f", 0.1976, 0.4154, 0.2334], ["O", "8f", 0.1207, 0.2606, 0.1253], ["O", "8f", 0.1231, 0.0865, 0.644], ["O", "8f", 0.1448, 0.4735, 0.4737]], "relaxed_in": "r²SCAN", "starting_structure": "a measured one from the Crystallography Open Database"}, "values": {"has_imaginary_modes": false, "highest_frequency_cm-1": 1125, "optical_frequencies_at_gamma_cm-1": [97, 105, 107, 118, 125, 129, 136, 139, 141, 153, 160, 195, 209, 227, 232, 234, 250, 259, 282, 290, 305, 306, 315, 336, 338, 355, 362, 392, 420, 430, 431, 452, 471, 482, 487, 518, 533, 538, 539, 554, 555, 627, 661, 776, 784, 837, 855, 895, 933, 969, 975, 984, 999, 1011, 1016, 1060, 1067], "highest_longitudinal_frequency_at_gamma_cm-1": 1125, "frequencies_at_zone_boundary_cm-1": {"q = (1, 0, 0)": [50, 88, 90, 93, 99, 105, 112, 132, 139, 143, 146, 150, 153, 162, 165, 203, 220, 224, 258, 262, 269, 280, 286, 292, 303, 328, 345, 355, 361, 363, 418, 426, 426, 433, 451, 457, 479, 503, 504, 515, 535, 549, 556, 559, 638, 661, 774, 787, 875, 882, 899, 937, 949, 966, 966, 1011, 1016, 1060, 1084, 1091], "q = (1/2, 1/2, 0)": [64, 74, 81, 82, 91, 114, 115, 125, 129, 136, 143, 153, 160, 166, 190, 206, 207, 230, 245, 257, 263, 282, 290, 301, 304, 321, 334, 356, 359, 369, 399, 416, 427, 443, 464, 466, 481, 492, 519, 519, 538, 539, 559, 561, 636, 662, 779, 782, 855, 865, 920, 943, 958, 968, 990, 1011, 1016, 1030, 1069, 1108], "q = (1/2, 1/2, 1/2)": [71, 75, 92, 97, 115, 120, 130, 135, 150, 155, 165, 167, 185, 188, 200, 208, 225, 230, 245, 263, 269, 277, 294, 305, 308, 310, 320, 332, 370, 384, 391, 402, 422, 441, 450, 455, 477, 507, 511, 535, 540, 547, 563, 574, 683, 686, 702, 708, 872, 878, 905, 915, 950, 954, 992, 1001, 1065, 1067, 1087, 1089], "q = (0, 0, 1/2)": [78, 78, 96, 96, 108, 108, 125, 125, 166, 166, 175, 175, 186, 186, 196, 196, 222, 222, 262, 262, 269, 269, 292, 292, 318, 318, 321, 321, 377, 377, 393, 393, 428, 428, 447, 447, 499, 499, 533, 533, 543, 543, 571, 571, 683, 683, 704, 704, 882, 882, 900, 900, 963, 963, 988, 988, 1063, 1063, 1097, 1097], "q = (1, 0, 1/2)": [85, 85, 101, 101, 102, 102, 124, 124, 155, 155, 168, 168, 190, 190, 203, 203, 230, 230, 258, 258, 282, 282, 293, 293, 310, 310, 321, 321, 373, 373, 396, 396, 436, 436, 464, 464, 483, 483, 510, 510, 548, 548, 573, 573, 678, 678, 710, 710, 876, 876, 906, 906, 966, 966, 991, 991, 1067, 1067, 1082, 1082]}, "dispersion_cm-1": {"(ζ, 0, 0)": {"ζ = 0": [0, 0, 0, 97, 106, 107, 118, 125, 130, 136, 139, 141, 153, 160, 209, 218, 227, 234, 243, 250, 259, 284, 305, 306, 315, 320, 336, 346, 355, 362, 392, 420, 430, 431, 452, 471, 483, 487, 518, 533, 538, 539, 554, 555, 646, 661, 776, 784, 837, 855, 933, 957, 969, 984, 999, 1011, 1016, 1060, 1061, 1067], "ζ = 1/2*": [56, 62, 82, 94, 100, 106, 110, 116, 133, 135, 142, 152, 153, 162, 197, 213, 218, 225, 243, 254, 260, 285, 294, 299, 324, 324, 330, 342, 363, 371, 405, 414, 434, 437, 451, 474, 481, 482, 511, 530, 534, 540, 556, 560, 644, 661, 775, 785, 852, 867, 918, 951, 963, 970, 981, 1011, 1016, 1059, 1074, 1081], "ζ = 1": [50, 88, 90, 93, 99, 105, 112, 132, 139, 143, 146, 150, 153, 162, 165, 203, 220, 224, 258, 262, 269, 280, 286, 292, 303, 328, 345, 355, 361, 363, 418, 426, 426, 433, 451, 457, 479, 503, 504, 515, 535, 549, 556, 559, 638, 661, 774, 787, 875, 882, 899, 937, 949, 966, 966, 1011, 1016, 1060, 1084, 1091]}, "(0, ζ, 0)": {"ζ = 0": [0, 0, 0, 97, 105, 107, 118, 125, 129, 136, 139, 153, 154, 173, 195, 227, 232, 234, 250, 252, 259, 282, 290, 305, 306, 318, 336, 338, 361, 362, 392, 425, 430, 431, 452, 482, 484, 504, 518, 533, 538, 554, 555, 555, 627, 661, 779, 784, 855, 867, 895, 933, 969, 975, 984, 1011, 1016, 1018, 1067, 1125], "ζ = 1/2*": [54, 68, 79, 89, 103, 111, 116, 118, 124, 137, 143, 149, 158, 166, 181, 215, 225, 228, 254, 260, 261, 284, 291, 295, 307, 310, 342, 353, 362, 362, 401, 420, 425, 434, 457, 473, 490, 492, 521, 521, 536, 541, 558, 560, 632, 662, 779, 783, 867, 872, 896, 939, 954, 972, 977, 1011, 1016, 1041, 1064, 1116], "ζ = 1": [50, 88, 90, 93, 99, 105, 112, 132, 139, 143, 146, 150, 153, 162, 165, 203, 220, 224, 258, 262, 269, 280, 286, 292, 303, 328, 345, 355, 361, 363, 418, 426, 426, 433, 451, 457, 479, 503, 504, 515, 535, 549, 556, 559, 638, 661, 774, 787, 875, 882, 899, 937, 949, 966, 966, 1011, 1016, 1060, 1084, 1091]}, "(0, 0, ζ)": {"ζ = 0": [0, 0, 0, 97, 106, 107, 118, 125, 129, 136, 139, 141, 153, 160, 196, 209, 227, 232, 234, 250, 259, 285, 291, 305, 306, 315, 336, 339, 355, 362, 392, 420, 431, 433, 452, 471, 487, 518, 529, 533, 538, 539, 554, 601, 630, 661, 776, 784, 837, 855, 907, 933, 969, 977, 984, 999, 1016, 1060, 1067, 1118], "ζ = 1/4*": [55, 60, 91, 97, 108, 120, 121, 130, 141, 148, 162, 168, 176, 183, 191, 201, 210, 224, 227, 254, 259, 273, 279, 293, 319, 324, 331, 337, 353, 377, 401, 414, 426, 434, 451, 472, 501, 501, 517, 526, 536, 552, 554, 594, 642, 669, 737, 757, 861, 870, 899, 929, 958, 969, 988, 993, 1039, 1069, 1073, 1113], "ζ = 1/2": [78, 78, 96, 96, 108, 108, 125, 125, 166, 166, 175, 175, 186, 186, 196, 196, 222, 222, 262, 262, 269, 269, 292, 292, 318, 318, 321, 321, 377, 377, 393, 393, 428, 428, 447, 447, 499, 499, 533, 533, 543, 543, 571, 571, 683, 683, 704, 704, 882, 882, 900, 900, 963, 963, 988, 988, 1063, 1063, 1097, 1097]}}, "density_of_states": {"bin_width_cm-1": 100, "percent_of_modes": [6, 18, 15, 11, 12, 11, 3, 3, 4, 8, 8, 1]}, "mean_frequency_cm-1": 461, "mean_frequency_by_element_cm-1": {"Zn": 179, "Si": 590, "O": 512}, "debye_temperature_of_the_mean_frequency_K": 885, "widest_gap_cm-1": 50, "branch_groups": [{"branches": 44, "range_cm-1": [0, 611], "kinetic_energy_percent": {"O": 59, "Zn": 27, "Si": 14}}, {"branches": 4, "range_cm-1": [627, 787], "kinetic_energy_percent": {"Si": 53, "O": 46}}, {"branches": 12, "range_cm-1": [837, 1125], "kinetic_energy_percent": {"O": 70, "Si": 30}}], "zero_point_energy_meV_per_atom": 85.8, "vibrational_free_energy_meV_per_atom": {"50 K": 86, "100 K": 84, "200 K": 76, "298 K": 62, "600 K": -14, "1000 K": -167}, "vibrational_entropy_J_per_K_mol_atoms": {"50 K": 1.1, "100 K": 4.2, "200 K": 11.0, "298 K": 17.0, "600 K": 30.7, "1000 K": 42.4}, "isochoric_heat_capacity_J_per_K_mol_atoms": {"50 K": 2.6, "100 K": 6.8, "200 K": 13.0, "298 K": 16.8, "600 K": 21.9, "1000 K": 23.7}, "isochoric_specific_heat_at_298_K_J_per_g_K": 0.593, "mean_on_site_force_constant_N_per_m": {"Zn": 174, "Si": 733, "O": 331}, "rms_displacement_along_one_axis_at_298_K_Å": {"Zn": 0.09, "Si": 0.069, "O": 0.089}, "rms_displacement_along_one_axis_at_0_K_Å": {"Zn": 0.044, "Si": 0.041, "O": 0.056}, "rms_displacement_by_axis_at_298_K_Å": {"Zn": {"a": 0.099, "b": 0.1, "c": 0.076}, "Si": {"a": 0.068, "b": 0.076, "c": 0.064}, "O": {"a": 0.086, "b": 0.099, "c": 0.082}}}, "measured": ["Measured: heat capacity 84.8 J/(mol K) (monoclinic, 298 K).", "Measured: standard entropy 89.5 J/(mol K) (monoclinic, 298 K)."], "ground_state": {"method": "r²SCAN", "program": "dft", "energy_above_hull_meV_per_atom": 28, "magnetic_order": "none"}, "notes_on_the_results": {"notes": ["The zone's boundary is listed only where a wave doubles the cell. The softest mode there has 61% of its kinetic energy on O, 22% on Zn and 18% on Si. O moves furthest."]}, "run_times": {"this_property": ["r²SCAN single point, 33 runs (20 atoms, 64 k-points): 16 to 28 s each on 4 vCPUs, summing to 12 min.", "r²SCAN single point, 108 runs (40 atoms, 32 k-points): 10 to 23 s each on 16 vCPUs (AMD EPYC), summing to 26 min.", "r²SCAN DFPT permittivity and Born charges with their ground state (20 atoms, 45 k-points, 45-point k-mesh for the density and further k-points of its own for the field's response): 31 s on 4 vCPUs (Intel Xeon 6975P-C).", "phonopy, phonon spectrum and thermal properties from given force constants (20 atoms): 6 s on 4 vCPUs (AMD EPYC).", "phonopy, phonon density of states from given force constants (20 atoms): 3 s on 4 vCPUs (AMD EPYC).", "phonopy, phonon dispersion from given force constants (20 atoms): 2 s on 4 vCPUs (AMD EPYC).", "Together these used 7.8 vCPU-hours."]}}